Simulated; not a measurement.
{"formula": "U2PuO6", "space_group": "Immm", "property": "magnetic ground state among collinear orders", "method": {"name": "r²SCAN+U (U = 1 eV on uranium and 1 eV on Pu)", "program": "dft", "known_error": "Our tests don't give its error for the magnetic order of a compound of Np or Pu, and it can choose the wrong order, or give one to a crystal that really has none."}, "notes": ["The moments are spins alone, and a site's is that within a sphere whose radius is about 0.4 of its atom's shortest bond.", "A label such as O2 counts that element's sites, in the structure's order.", "The values with spin–orbit coupling rest on a further run, with no atom moved and the spins started along c. All the others leave it out. A small change in an actinide's spin doesn't show that the coupling matters little.", "The moments on uranium and plutonium are the spins alone, without the orbital moment, which opposes the spin and is usually as large or larger. The real moments on uranium and plutonium, and their order, may be quite different, or they may vanish.", "In our tests on UO₂, CeO₂ and CeF₃, the gap in r²SCAN+U was about 1 to 3 eV too narrow (against the measured gaps in Chen and Kaltsoyannis, J. Phys. Chem. C 126, 11426, 2022; Lukens et al., Chemical Science, 2023; and Itoh et al., Journal of Luminescence, 2009)."], "caution": "Some of these results are doubtful; see the notes after them.", "values": {"magnetic_order": "antiferromagnetic", "kind_of_order_is_decided_in_this_method": true, "net_moment_μB_per_formula_unit": 0.0, "site_moments_μB": {"U": [1.65, -1.65], "Pu": [3.74, -3.74], "O2": [0.03, -0.03]}, "with_spin_orbit": {"sizes_of_spin_moments_μB": {"U": 1.52, "Pu": 3.58}}, "without_it_on_the_same_k_points": {"sizes_of_spin_moments_μB": {"U": 1.65, "Pu": 3.74}}}, "structure": {"cell": {"a": 3.799, "b": 5.47, "c": 11.708}, "sites": [["U", "4i", 0, 0, 0.3347], ["Pu", "2a", 0, 0, 0], ["O", "4h", 0, 0.253, 0.5], ["O", "8l", 0, 0.253, 0.1659]], "relaxed_in": "r²SCAN+U (U = 1 eV on uranium and 1 eV on Pu)", "starting_structure": "a calculated one from the Alexandria database"}, "ground_state": {"method": "r²SCAN+U", "program": "dft", "energy_above_hull_meV_per_atom": 6}, "notes_on_the_results": {"notes": ["By their coarse meshes of k-points, the list's energies can be several meV off.", "Spins are parallel out to 3.80 Å, and opposed in half of the Pu–U pairs at 3.85 Å and in 3/5 of the U–U pairs at 3.87 Å. The spins form (011) layers 1.7 Å apart, three up and three down.", "This is the lowest state found from 13 collinear starts. The list's distances and energies, per U or Pu atom, are from rougher runs with fewer k-points, on the structure relaxed from parallel spins. With the two compared states relaxed and with the full k-points, this state lies 16.3 meV per U or Pu atom below parallel spins. The list leaves out further states, from +6.5 up. In the list, the state at +43 is a metal.", "An order of the f orbitals strains the crystal by up to 0.3% and shifts atoms by up to 0.03 Å, which is averaged out in the structure that is given.", "The electrons with a U may settle in several states, and this is the lowest that a search found in this cell. The orbitals with a U have less symmetry than the starting structure, and the atoms were free to follow."]}}